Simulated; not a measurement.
{"formula": "BaNi5", "space_group": "P6/mmm", "property": "plasma frequency and Fermi velocity", "method": {"name": "r²SCAN", "program": "The DFT code and BoltzTraP2 26.3.1", "known_error": "In our tests on 28 metals, its plasma frequencies missed the measured ones by 13% in the median and were mostly too high, most of all in the magnets Fe and FeSn, at 1.7 and 2.6 times the measured."}, "notes": ["BoltzTraP2 interpolated the bands from 481 irreducible k-points. The sums over the Fermi surface are at 300 K, without spin–orbit coupling. The plasma frequency is Drude's, unscreened. All electrons are taken to have one mean free path λ, which isn't calculated. Correlations that make electrons heavier are left out.", "These are the figures of the magnetic order that is given, and can change much with that order.", "The remaining notes are on the crystal's structure and ground state.", "r²SCAN can give a metal moments that are too large, or that the real one lacks, and can choose the wrong order."], "values": {"plasma_frequency_eV": 3.71, "rms_fermi_velocity_1e5_m_per_s": 3.06, "resistivity_times_mean_free_path_1e-16_ohm_m2": 13.2, "lowest_plasma_frequency_eV": 3.57, "highest_plasma_frequency_eV": 3.96, "resistivity_times_mean_free_path_along_best_axis_1e-16_ohm_m2": 11.4, "resistivity_times_mean_free_path_along_worst_axis_1e-16_ohm_m2": 14.3, "spin_polarisation_of_current_percent": 7}, "structure": {"cell": {"a": 5.15, "c": 3.881}, "sites": [["Ba", "1a", 0, 0, 0], ["Ni", "2c", "1/3", "2/3", 0], ["Ni", "3g", 0.5, 0, 0.5]], "relaxed_in": "r²SCAN", "starting_structure": "a calculated one from the Alexandria database"}, "ground_state": {"method": "r²SCAN", "program": "dft", "energy_above_hull_meV_per_atom": 132, "magnetic_order": "ferromagnetic"}, "notes_on_the_results": {"notes": ["The plasma frequency is 3.57 eV in the ab plane and 3.96 along c, with a root mean square of 3.71.", "The resistivity times λ is 14.3 × 10⁻¹⁶ Ω m² in the ab plane and 11.4 along c, with a harmonic mean of 13.2.", "The mean plasma frequency is 2.71 eV for the majority spin and 2.53 eV for the minority spin, which add in squares. In these sums the two spins have 0.11 and 0.73 states per eV and atom, with root-mean-square velocities of 6.24 and 2.24 × 10⁵ m/s. With one relaxation time, the current's spin polarisation is 7%, in favour of the majority spin."]}, "run_times": {"this_property": ["r²SCAN single point with band energies (6 atoms, 1,300 k-points, bands at 84 k-points, spin-polarised): 45 s on 4 vCPUs (Intel Xeon).", "r²SCAN single point with band energies, 4 runs (6 atoms, 1,300 k-points, spin-polarised): from 7 s (bands at 189 k-points) to 47 s (bands at 320 k-points) on 16 vCPUs, summing to 1.9 min.", "BoltzTraP2, band interpolation and Boltzmann transport, 3 runs (6 atoms, 14 bands): from 15 s (84 irreducible k-points) to 18 s (481 irreducible k-points) on 4 vCPUs (AMD EPYC), summing to 49 s.", "Together these used 36 vCPU-minutes."]}}